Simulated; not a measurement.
{"formula": "Ni6ZnIn", "space_group": "P4/mmm", "property": "orbital make-up of the electronic states", "method": {"name": "r²SCAN, with Löwdin's projections of the states", "program": "our DFT code", "known_error": "In our tests on 61 crystals, our DFT code and VASP agreed within 0.05 eV on a centre and 1 point on a share nine times in ten, but another choice of orbitals often changes a share by 10 to 60% of itself, and typically moves a centre by 0.1 eV, or by 0.3 for an early metal's d and 0.7 for a metal's p."}, "notes": ["Our DFT code projects the states on free atoms' orbitals, made orthogonal by Löwdin's method, and our own script averages over energy, so counts and shares are approximate.", "A shell's centre is the mean energy of the middle 80% of its filled states, over all its element's atoms, and its marks are the means around their 10% and 90% points. Its count includes its share of the bonds, so a formally empty shell has one too.", "In our tests against measurement (in arXiv:1505.05245 and arXiv:2007.11150), r²SCAN put the d states of Zn and Cd 1.6 to 3.2 eV too high.", "Energies are from the Fermi level, and states are counted down to −12 eV, or −17 for Zn 3d, In 5s and In 5p. A shell may have gaps between its marks, so its centre is a mean and needn't be a level. Weight in a distant band can pull a mark far out, and the centre too.", "Densities of states are of both spins, and are converged to about 5%, except beside narrow peaks and in dips. Those at the Fermi level are averaged over about 0.1 eV, so beside a steep edge they take in its tail.", "The rest of the states lies in shells that aren't named, such as most elements' outer s, or in no orbital, as between the atoms. Most metals' empty p shells aren't projected on, so their neighbours' counts and shares take in part of that weight.", "These states are calculated without spin–orbit coupling, which would split In 5p.", "The remaining notes are on the crystal's structure and ground state.", "r²SCAN can give a metal moments that are too large, or that the real one lacks, and can choose the wrong order."], "values": {"filled_shells": {"Ni 3d": {"electrons_per_atom": 8.9, "centre_eV": -1.81, "lower_mark_eV": -3.4, "upper_mark_eV": -0.6}, "Zn 3d": {"electrons_per_atom": 10.0, "centre_eV": -7.17, "lower_mark_eV": -7.3, "upper_mark_eV": -6.5}, "In 5s": {"electrons_per_atom": 1.3, "centre_eV": -6.93, "lower_mark_eV": -9.3, "upper_mark_eV": -2.6}, "In 5p": {"electrons_per_atom": 2.6, "centre_eV": -4.15, "lower_mark_eV": -7.3, "upper_mark_eV": -1.7}}, "states_at_the_fermi_level_per_eV_per_atom": 0.63, "mean_states_per_eV_per_atom_in_ranges_from_the_fermi_level": {"−1.5 to 0 eV": 2.1, "−0.3 to 0 eV": 0.71, "0 to 0.3 eV": 0.7, "0 to 1.5 eV": 0.45}, "shares_at_the_fermi_level_percent": {"Ni 3d": 78, "In 5s": 3, "In 5p": 3, "the rest": 14}, "states_at_the_fermi_level_per_eV_per_atom_of_its_element": {"Ni 3d": 0.66, "Zn 3d": 0.023, "In 5s": 0.18, "In 5p": 0.16}}, "structure": {"cell": {"a": 5.142, "c": 3.588}, "sites": [["Ni", "2e", 0, 0.5, 0.5], ["Ni", "4j", 0.2396, 0.2396, 0], ["Zn", "1b", 0, 0, 0.5], ["In", "1d", 0.5, 0.5, 0.5]], "relaxed_in": "r²SCAN", "starting_structure": "a calculated one from the Alexandria database"}, "ground_state": {"method": "r²SCAN", "program": "our DFT code", "energy_above_hull_meV_per_atom": 59, "magnetic_order": "ferromagnetic"}, "notes_on_the_results": {"notes": ["Within 1.5 eV of the Fermi level the density of states, per eV and atom and averaged over about 0.1 eV, is highest (3.08) at −0.90 eV. It stays above half of that from −1.78 to −0.48 eV, which reaches beyond those 1.5 eV. Within 1.5 eV of the Fermi level it is lowest (0.26) at +1.05 eV."]}, "run_times": {"this_property": ["Our DFT code, r²SCAN single point with density of states (8 atoms, 490 k-points, 3,042-point k-mesh for the density of states, spin-polarised): 33 s on 16 vCPUs (AMD EPYC)."]}}